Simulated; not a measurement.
{"step": "H2O* → OH* + H*", "covered_by": "(EtCp)*, 4 in the cell, or 2.3 a nm²", "abbreviations": {"EtCp": "ethylcyclopentadienyl, C7H9"}, "face": "Mo(110)", "about": "Part of a network of reactions for the thermal atomic layer deposition of Mo on itself. The slab was cut from the crystal at rev-vdW-DF2's lattice (a = 3.149 Å), and is 6.7 Å thick, with its lowest 50% of atoms held. In rev-vdW-DF2's tests of this slab with Cl, CO and an adatom, a finer k-mesh than the energies' moved an energy of adsorption by up to 0.03 eV (1.5%), a wider cell (where the site was the same) by 0.02 eV (0.8%), and more held layers by 0.02 eV (0.9%), where the percentages are of those energies' mean size. ", "method": "Plane-wave PAW DFT in our DFT code. rev-vdW-DF2 made the structures and vibrations, from starts that learned potentials proposed, and r²SCAN+rVV10, optB88-vdW and RPBE are single points on those structures. optB88-vdW is close kin to rev-vdW-DF2, so their agreement shows little. RPBE has no dispersion, so it binds large fragments too weakly, to the slab and to each other. A star marks what is adsorbed. Energies are electronic, with no zero-point energy unless they say so. PET-MAD ran with D3 dispersion. The slab is Mo100, with its lowest 50 atoms held, in a cell of 1.75 nm² by 25 Å, with a dipole correction. Its k-mesh is 2×2 shifted for structures and 3×3 for energies, which are extrapolated from a Gaussian smearing of 0.2 eV. Each energy had a search for lower electronic states. rev-vdW-DF2's also tested for a magnet, and the other methods have spin only where it found one. In a bond or a structure the slab's atoms are marked (s) and the layer's (l), and z is from the slab's highest atom under the layer alone. Atoms count as bonded within 1.22 times the sum of their covalent radii plus 0.1 Å, and hollows of different stacking aren't told apart. Wavenumbers are with the slab held still, so by the reduced mass the stretch of a bond to one of its atoms is too low, by up to about half where that atom is much the lighter. The layer is held still too, so the stretch of a heavy atom's bond to one of its light atoms can be several times too low. The layer's copies are spectators, and whatever the equation names is added to them. Every structure has that same count, which stay whole on the slab but are arranged anew, and its energy is taken against the layer alone, as its own search arranged it, which needn't be the lowest way. What is added can squeeze the spectators into the rest of a small cell, which can cost more than on a wide face at this coverage. Only a metal atom that is added, bare or in a complex, may bond to spectators, and not if one of its ligands is their like. Any other bond to one counts as another species, and so as another step. Whether such a layer would form, or last at a process's temperature, isn't tested here. Each reactant and product is at its lowest found, in a cell of its own with the whole layer.", "the_layer_alone_in_rev-vdW-DF2": {"copies_by_their_bonds": {"C to 1 Mo; C to 2 Mo (×4)": 3, "C to 1 Mo (×2); C to 2 Mo; C to 3 Mo (×2)": 1}}, "search": "The learned potential PET-MAD began 18 scans and 40 guesses with the bonds half made, tried tops in 64 further arrangements of the spectators, and refined the lowest. DFT tried 3 of its lowest paths, and a lower one may exist. Moves between sites, of the spectators too, are taken to be faster than the step.", "known_errors": ["Against 15 barriers of small molecules on Ru, Rh, Ir and NiAl, derived from measurements (three are those of functionals that match molecular beams, one of them RPBE), the mean absolute error was 0.41 eV (46% of the mean size) in rev-vdW-DF2, 0.50 (55%) in r²SCAN+rVV10, 0.35 (39%) in optB88-vdW and 0.16 (18%) in RPBE. On average rev-vdW-DF2 put the 7 from the gas 0.56 eV (77%) too low, the 5 splittings on the surface 0.29 eV (31%) too low and the 3 recombinations 0.28 eV (22%) too high. In rev-vdW-DF2, 29 differences between them of over 0.2 eV (0.87 on average) were 58% off, and 86% had the right sign. So rev-vdW-DF2 missed our pass mark (0.2 eV and 25%, with differences under 50% off and 85% right in sign). RPBE met it. Trends between faces are barely tested. No measured case had a halogen, a precursor or a large ligand, or was on Mo or a silicide.", "That check is of clean faces. Among spectators only two values were checked, water's binding among O on Ru and CO's barrier to burning among O on Rh (with 0.44 of a layer, against the measured 0.5), and the mean absolute error was 0.18 eV (20% of the mean size) in rev-vdW-DF2, 0.33 (37%) in r²SCAN+rVV10, 0.18 (21%) in optB88-vdW and 0.27 (30%) in RPBE. These are too few for a pass.", "A lower arrangement may exist. A fragment that is no step's reactant has seldom had such a start.", "Of 161 random states and tops on covered faces, a search twice as long from another seed found one lower by over 0.1 eV for 29 (18%), by 1.12 eV at most, and only a higher one for 25. It found one for 1 of the 2 that had none.", "In 14 random cases with no spin in the narrower cells, VASP's r²SCAN+rVV10 gave the saddles' heights over their two ends within 0.008 eV of this program's on average (1.0% of their mean size), and 0.04 eV at worst."], "outcome": "The top is a saddle that was converged on DFT's forces, with a negative curvature along its mode. DFT relaxations from its two sides gave the structures before and after it. Those could stop at 0.05 eV/Å, so either may be a shelf and no true minimum.", "top_above_the_reactants_eV": {"covered": {"rev-vdW-DF2": 0.22, "r²SCAN+rVV10": 0.21, "optB88-vdW": 0.26, "RPBE": 0.35, "range": "0.14 eV, 54% of their mean size (0.05 eV without RPBE)"}, "clean": {"rev-vdW-DF2": 0.37, "r²SCAN+rVV10": 0.37, "optB88-vdW": 0.4, "RPBE": 0.54}}, "top_above_the_free_molecule_eV": {"covered": {"rev-vdW-DF2": -0.09, "r²SCAN+rVV10": -0.26, "optB88-vdW": -0.06, "RPBE": 0.75, "range": "1.01 eV, 348% of their mean size (0.20 eV without RPBE)", "signs": "differ, but only by RPBE's"}, "clean": {"rev-vdW-DF2": -0.31, "r²SCAN+rVV10": -0.43, "optB88-vdW": -0.28, "RPBE": 0.25}}, "top_above_the_products_eV": {"covered": {"rev-vdW-DF2": 1.8, "r²SCAN+rVV10": 1.94, "optB88-vdW": 1.84, "RPBE": 1.64, "range": "0.30 eV, 17% of their mean size (0.14 eV without RPBE)"}, "clean": {"rev-vdW-DF2": 1.81, "r²SCAN+rVV10": 1.95, "optB88-vdW": 1.86, "RPBE": 1.71}}, "reaction_energy_eV": {"covered": {"rev-vdW-DF2": -1.58, "r²SCAN+rVV10": -1.72, "optB88-vdW": -1.58, "RPBE": -1.28, "range": "0.44 eV, 29% of their mean size (0.14 eV without RPBE)", "signs": "agree"}, "clean": {"rev-vdW-DF2": -1.43, "r²SCAN+rVV10": -1.58, "optB88-vdW": -1.45, "RPBE": -1.17}}, "rise_of_the_top_from_the_clean_face_eV": {"rev-vdW-DF2": 0.22, "r²SCAN+rVV10": 0.16, "optB88-vdW": 0.22, "RPBE": 0.5, "range": "0.34 eV, 124% of their mean size (0.06 eV without RPBE)", "signs": "agree"}, "rates": {"about": "By transition-state theory, at kT/h over the highest in free energy of the top and the two sides, with no tunnelling, diffusion or count of equivalent paths. Where two fragments meet, a constant is per site, and is to be multiplied by both coverages. The adsorbate's atoms vibrate harmonically on a rigid slab, with imaginary modes and those under 50 cm⁻¹ raised to that, which understates the entropy of what is loosely bound. They leave out the layer's own vibrations and the entropy of its arrangements.", "°C": [200, 300, 400], "forward": {"rev-vdW-DF2_zero_point_change_to_the_top_eV": -0.17, "rev-vdW-DF2_prefactor_over_the_top_at_300_°C_per_s": "5.8e+12", "log10_rate_constant_per_s": {"rev-vdW-DF2": [12.2, 12.3, 12.4], "r²SCAN+rVV10": [12.2, 12.4, 12.5], "optB88-vdW": [11.7, 11.9, 12.1], "RPBE": [10.7, 11.1, 11.4], "range": [1.5, 1.3, 1.1], "range_without_RPBE": [0.5, 0.5, 0.4]}}, "backward": {"rev-vdW-DF2_zero_point_change_to_the_top_eV": -0.07, "rev-vdW-DF2_prefactor_over_the_top_at_300_°C_per_s": "3.2e+13", "log10_rate_constant_per_s": {"rev-vdW-DF2": [-5.0, -1.7, 0.6], "r²SCAN+rVV10": [-6.5, -2.9, -0.4], "optB88-vdW": [-5.5, -2.1, 0.3], "RPBE": [-3.3, -0.3, 1.8], "range": [3.2, 2.6, 2.2], "range_without_RPBE": [1.5, 1.2, 1.0]}}, "from_the_gas": {"about": "Of an ideal gas that is trapped at every collision, and then either leaves or takes this step, on 15 sites a nm². It assumes a free way to where the path begins, which may be a ready hole in the layer, so the real chance may be orders of magnitude lower.", "collisions_per_site_and_s_at_10_Pa": [19000.0, 17000.0, 16000.0], "log10_chance_per_collision_if_the_way_in_is_free": {"rev-vdW-DF2": [-0.9, -1.1, -1.3], "r²SCAN+rVV10": [0.0, -0.1, -0.3], "optB88-vdW": [-1.1, -1.3, -1.5], "RPBE": [-9.7, -8.4, -7.5], "range": [9.7, 8.3, 7.2], "range_without_RPBE": [1.1, 1.2, 1.2]}}}, "in_rev-vdW-DF2": {"apart": {"H2O*": "O to 1 Mo", "H*": "H to 3 Mo", "OH*": "O to 3 Mo"}, "along_the_path": {"before": {"eV_against_the_top_on_the_structures_mesh": -0.23, "parting_O1–H2_Å": 1.0, "bonded": "O to 1 Mo"}, "top": {"eV_against_the_top_on_the_structures_mesh": 0.0, "parting_O1–H2_Å": 1.19, "bonded": "O to 2 Mo; H to 1 Mo"}, "after": {"eV_against_the_top_on_the_structures_mesh": -1.6, "parting_O1–H2_Å": 2.34, "bonded": "O to 2 Mo; H to 2 Mo"}}, "at_the_top": {"bonds_to_the_slab_Å": {"O1–Mo(s)": [2.28, 2.52], "H2–Mo(s)": [2.15]}, "own_bonds_Å": {"O1–H2": 1.19, "O1–H3": 0.98}, "bader_charge_e": -0.38, "bader_charges_e": {"O1": -1.14, "H2": 0.21, "H3": 0.55}, "work_function_eV": {"the_layer_alone": 3.34, "with_it": 3.26}, "wavenumbers_cm-1": "1124i 119 224 305 440 560 908 1253 3484", "to_the_nearest_spectators_Å": ["H3–H(l) 1.86", "O1–H(l) 2.27", "H3–H(l) 2.28"], "structure_Å": "O1 0.00 0.00 1.81; H2 -0.50 1.01 1.44; H3 -0.46 -0.50 2.52; Mo(s) -1.11 -0.29 -0.16; Mo(s) 1.62 -0.36 -0.09; H(l) -1.27 -2.07 3.11; H(l) 1.42 1.64 2.50; H(l) 0.71 -2.37 3.08"}}, "notes": ["Some of the clean face's values are from a cell of another width.", "In RPBE the reactant lies above the free molecule at this structure, so barriers and rates from that state mean little there."], "doubts": ["The barrier to getting through the layer from the gas has no estimate here, and may be what limits this step."], "run_times": ["a search for a fragment's layers with the learned potential PET-MAD (244 atoms): 8,285 s on 16 vCPUs (AMD EPYC).", "anneals by molecular dynamics, and relaxations with a learned potential, and not DFT (164 atoms): 132 s on one shared H100.", "relaxations with a learned potential, and not DFT (164 atoms): 2 s on one shared H100.", "rev-vdW-DF2 relaxation of a slab in our DFT code, 5 runs (164 atoms): 230 to 925 s each on 16 vCPUs (AMD EPYC).", "a run of our DFT code that needed more memory, 2 runs (164 to 167 atoms): 347 to 470 s each on 16 vCPUs (AMD EPYC, Intel Xeon).", "rev-vdW-DF2 single point on a slab in our DFT code, with a search for lower electronic states, 2 runs (164 to 167 atoms): 258 to 299 s each on 32 vCPUs (AMD EPYC).", "a search for a fragment's poses with the learned potential PET-MAD (103 atoms): 180 s on 16 vCPUs (Intel Xeon).", "a search for a step's saddles with the learned potential PET-MAD, 2 runs (103 to 167 atoms): 1,016 to 2,215 s each on 16 vCPUs (AMD EPYC).", "a search for a fragment's poses among spectators with the learned potential PET-MAD (167 atoms): 1,102 s on 16 vCPUs (Intel Xeon).", "rev-vdW-DF2 search for a saddle and its ends in our DFT code, with the learned potential PET-MAD choosing the steps (167 atoms): 2,719 s on 16 vCPUs (AMD EPYC).", "rev-vdW-DF2 single point on a slab in our DFT code, with a search for lower electronic states, 2 runs (164 atoms): 218 to 1,869 s each on 16 vCPUs (Intel Xeon).", "r²SCAN+rVV10 single point on a slab in our DFT code, with a search for lower electronic states, 2 runs (164 to 167 atoms): 279 to 633 s each on 16 vCPUs (AMD EPYC, Intel Xeon).", "optB88-vdW single point on a slab in our DFT code, with a search for lower electronic states, 2 runs (164 to 167 atoms): 117 to 138 s each on 16 vCPUs (AMD EPYC).", "RPBE single point on a slab in our DFT code, with a search for lower electronic states, 2 runs (164 to 167 atoms): 102 to 348 s each on 16 vCPUs (AMD EPYC, Intel Xeon).", "rev-vdW-DF2 force constants of an adsorbate by finite differences in our DFT code (167 atoms): 751 s on 16 vCPUs (AMD EPYC)."]}